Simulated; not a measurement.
{"formula": "CaCuF4", "space_group": "I4/mcm", "property": "band gap", "method": {"name": "HSE06, without phonons or spin–orbit coupling", "program": "dft", "known_error": "In our tests on 44 magnetic insulators of 3d metals, HSE06 missed the measured gap, mostly an edge of absorption, by 0.7 eV on average, and was usually too wide."}, "notes": ["Whether the gap is direct is judged in the zone of the magnetic cell, which is twice as large as the crystal's primitive cell and folds its bands.", "Excitations within a partly filled d shell can absorb light far below this gap.", "The remaining notes are on the crystal's structure and ground state.", "r²SCAN can choose the wrong magnetic order, or give one to a crystal that really has none."], "values": {"band_gap_eV": 5.62, "gap_type": "indirect", "least_direct_gap_eV": 5.67, "sizes_of_the_largest_moments_within_atomic_spheres_μB": {"Cu": 0.82}}, "structure": {"cell": {"a": 5.388, "c": 10.294}, "sites": [["Ca", "4a", 0, 0, 0.25], ["Cu", "4d", 0, 0.5, 0], ["F", "16l", 0.1787, 0.6787, 0.1278]], "relaxed_in": "r²SCAN", "starting_structure": "a measured one from the Crystallography Open Database"}, "ground_state": {"method": "r²SCAN", "program": "dft", "energy_above_hull_meV_per_atom": 0, "band_gap_eV": 2.34, "magnetic_order": "antiferromagnetic"}, "run_times": {"this_property": ["HSE06 single point (24 atoms, 32 k-points, spin-polarised): 69 s on 16 vCPUs (AMD EPYC)."]}}